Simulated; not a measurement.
{"material": "amorphous Hf₅₃Al₄₇ oxide", "nominal_atomic_percent": {"Al": 17.0, "Hf": 19.17, "O": 63.83}, "how_its_cells_were_made": "The learned potential PET-MAD-S 1.6 cooled 6 melts of about 100 atoms (starting temperature 4100 to 4400 K) at 90 to 98 K/ps, with its pressure corrected to DFT's, to 45% of their starting temperature, and then to 300 K in a few ps. VASP, in r²SCAN+rVV10 without spin, then relaxed each glass's atoms and volume at 0 K. Springs kept the hot anions from pairing. So fast a quench leaves more disorder than a real glass has, and the composition may really crystallise or unmix.", "cell": "Number 3 of 6. One cell's values scatter about the glass's.", "atoms_in_the_cell": {"Al": 16, "Hf": 19, "O": 62}, "structure": {"method": "A learned potential's quench, last relaxed in r²SCAN+rVV10 by our DFT code.", "cubic_cell_side_angstrom": 10.497, "positions_angstrom": {"Al": [[8.44, 1.19, 5.43], [10.48, 6.16, 7.98], [1.1, 2.7, 1.63], [4.43, 1.46, 9.83], [5.99, 3.04, 4.3], [5.58, 8.44, 1.07], [2.57, 7.54, 1.76], [9.35, 1.03, 2.36], [3.31, 9.01, 9.65], [0.46, 4.13, 5.61], [1.48, 10.1, 1.67], [4.58, 7.6, 3.87], [6.62, 6.52, 5.7], [8.4, 8.93, 5.16], [2.67, 6.54, 7.75], [3.76, 1.56, 2.54]], "Hf": [[2.93, 10.35, 7.04], [8.33, 3.55, 6.99], [0.92, 1.3, 9.17], [9.35, 4.15, 3.28], [0.77, 5.42, 0.25], [5.72, 5.04, 8.19], [6.01, 8.31, 7.94], [9.57, 9.57, 7.88], [9.51, 8.03, 2.57], [6.14, 1.11, 7.14], [7.67, 0.01, 10.33], [6.35, 10.35, 3.57], [3.48, 3.1, 7.08], [8.71, 3.45, 10.27], [3.76, 4.07, 0.57], [8.31, 6.84, 10.27], [1.37, 7.73, 4.89], [6.61, 5.51, 2.33], [3.1, 4.58, 3.93]], "O": [[9.59, 0.27, 9.48], [10.24, 10.0, 2.18], [10.03, 4.79, 6.94], [4.59, 3.9, 4.97], [6.9, 6.68, 8.88], [1.95, 1.75, 7.43], [7.17, 5.04, 6.38], [3.63, 2.87, 9.19], [4.39, 2.1, 0.97], [1.02, 10.03, 8.06], [8.58, 6.04, 3.07], [7.48, 3.86, 8.8], [5.25, 1.63, 3.5], [10.12, 4.02, 1.34], [6.23, 10.05, 1.47], [1.27, 8.06, 2.82], [8.43, 1.64, 0.9], [5.02, 9.17, 4.32], [9.54, 3.03, 5.22], [2.19, 9.33, 5.52], [7.52, 7.91, 6.27], [9.61, 7.65, 8.4], [2.47, 5.85, 1.33], [9.89, 7.94, 4.63], [4.96, 9.88, 7.37], [5.28, 6.79, 6.84], [2.15, 3.82, 5.63], [7.53, 9.57, 8.46], [7.02, 10.43, 5.56], [1.28, 6.67, 6.61], [10.12, 6.88, 1.02], [3.66, 5.11, 7.62], [4.28, 7.82, 2.11], [10.15, 2.81, 9.05], [7.84, 8.87, 3.47], [2.6, 3.0, 2.68], [9.46, 10.17, 5.91], [5.02, 8.59, 9.92], [4.19, 1.35, 6.28], [5.96, 6.52, 4.08], [3.12, 6.64, 4.27], [0.56, 4.99, 4.04], [3.12, 8.2, 8.12], [2.84, 0.14, 2.58], [4.7, 4.66, 2.39], [3.23, 0.24, 9.32], [6.08, 1.06, 9.33], [6.71, 7.15, 1.2], [7.73, 4.95, 0.73], [8.44, 8.77, 0.49], [5.52, 3.11, 7.51], [1.79, 3.64, 0.25], [8.2, 1.0, 3.64], [7.01, 2.45, 5.58], [9.6, 5.35, 9.48], [5.0, 5.13, 10.05], [1.5, 6.08, 9.01], [10.45, 2.26, 2.89], [1.19, 1.14, 0.71], [2.21, 8.79, 0.53], [7.28, 3.8, 3.32], [8.28, 1.52, 7.29]]}}, "density": {"method": "The volume that VASP's r²SCAN+rVV10 gave after the learned potential's quench.", "known_error": "It was 4% from the measured density (root mean square) in 45 oxide glasses and dense films.", "g_per_cm3": 6.91}, "thermal_conductivity": {"method": "Calculated by the harmonic theory of Allen and Feldman, in r²SCAN+rVV10 without spin, by our plane-wave PAW DFT code. That relaxed the cell's atoms again at its volume, to 0.003 eV/Å, and found its force constants by perturbation theory, at 500 eV and Γ. They were interpolated to 4×4×4 wavevectors, with the long-ranged forces of the Born charges. A mode's diffusivity sums its couplings to the others by the heat flux, and we gave that sum's delta function a Gaussian's standard deviation of 1.3 meV, which is four spacings of the lower half of the modes. The modes have Bose–Einstein statistics, and the structure is frozen at every temperature. Anharmonicity, the long free paths of sound waves, any electrons' heat and a film's interfaces are left out.", "known_error": "It usually reads low, and it failed its check on films. For about 55 bulk oxide glasses at room temperature, it gave a median 0.8 of the measured value, and 0.65 to 1.1 for eight in ten. About a quarter of those were measured as diffusivities, which we multiplied by our own heat capacities. For 19 oxide and nitride films the median was 0.8 too, but that range was 0.5 to 1.6, and it predicted the changes between one laboratory's films no better than assuming none. In–Zn and In–Ga–Zn oxides read 0.45 to 0.75, and no oxide of Hf or Zr could be checked. Other temperatures are nearly unchecked, and the cold values can be much lower still, as Si₃N₄'s was at 100 K.", "at_300_k_w_per_m_k": 0.84, "along_x_y_and_z_at_300_k_w_per_m_k": [0.865, 0.892, 0.763], "by_temperature_w_per_m_k": {"100 K": 0.374, "150 K": 0.538, "200 K": 0.668, "250 K": 0.767, "300 K": 0.84, "400 K": 0.935, "500 K": 0.99, "600 K": 1.02}}, "dielectric_response": {"method": "Perturbation theory in r²SCAN+rVV10 by our DFT code, on a shifted 2×2×2 mesh, with the ions' part from the harmonic modes at Γ. One soft mode can dominate that part in a cell.", "known_error": "These weren't themselves checked against measurements. In 356 oxide cells both constants were a median 2% above those of a method in VASP, whose static constant erred by about 25% against measured oxides. That one was 1.6 to 1.8 times too high for five of nine films with much La or Zr, and only 0.4 to 0.6 of the four highest measured constants, those of Nb₂O₅, SrTa₂O₆, LaLuO₃ and a bismuth borate.", "electronic_dielectric_constant": 3.68, "static_dielectric_constant": 14.4, "mean_born_charges_e": {"Al": 2.87, "Hf": 4.82, "O": -2.22}}, "run_times": ["r²SCAN+rVV10 relaxation, perturbation theory with a field and Allen–Feldman sums in our DFT code (97 atoms): 580 s on 16 vCPUs (AMD EPYC)."]}